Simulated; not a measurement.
{"formula": "BaAgScSe2S", "space_group": "Cmcm", "property": "surface energy and band edges", "of": {"face": "(0 1 1)", "termination": "Ag, with SeS at 0.86 Å beneath it as cut"}, "method": {"name": "r²SCAN on a slab, with HSE06 for the band edges that are marked so", "program": "dft", "known_error": "In our tests on ten faces, ionisation energies were on average 0.4 eV off in HSE06 and 0.8 in r²SCAN, and up to 1.1 and 1.7 too low (MgO), and seven faces' affinities 0.3 and 0.4 eV off on average, and up to 0.9 and 1.2; the surface energy is untested."}, "notes": ["The cut isn't flat, but goes round some atoms.", "The cut breaks 8.4 Ba–Se (3.35 to 3.44 Å), 2.8 Ag–Se (2.57 Å) and 2.8 Sc–S (2.75 Å) bonds per nm², besides 5.6 Ag–Sc (3.32 Å) contacts, for the two new faces together.", "The slab is bare and stoichiometric. A learned potential (PET-OMat) chose its cut and starting positions, from which r²SCAN relaxed it, with its middle held. A reconstruction may have been missed.", "The remaining notes are on the crystal's structure and ground state.", "r²SCAN puts Cu's and Ag's filled d levels too high, so such a compound's gap is typically 0.6 to 1.1 eV too narrow, and can close."], "structure": {"cell": {"a": 4.128, "b": 13.906, "c": 10.249}, "sites": [["Ag", "4c", 0, 0.47, 0.25], ["Ba", "4c", 0, 0.7429, 0.25], ["Sc", "4a", 0, 0, 0], ["Se", "8f", 0, 0.3674, 0.0411], ["S", "4c", 0, 0.0711, 0.25]], "relaxed_in": "r²SCAN", "starting_structure": "a calculated one from the Open Quantum Materials Database", "slab": {"atoms": 60, "thickness_A": 20.6, "surface_cell": {"a": 4.13, "b": 17.28, "gamma": 90.0}}}, "values": {"surface_energy_J_per_m2": 0.42, "ionisation_energy_eV": 5.02, "electron_affinity_eV": 3.73, "ionisation_energy_hse06_eV": 5.35, "electron_affinity_hse06_eV": 3.5, "gap_at_face_eV": 1.29, "tensile_surface_stress_averaged_over_directions_N_per_m": 0.7, "outer_atoms_move_out_from_slab_middle_A": {"Ag": -0.11}}, "ground_state": {"method": "r²SCAN", "program": "dft", "energy_above_hull_meV_per_atom": 35, "magnetic_order": "none"}, "run_times": {"this_property": ["The learned potential PET-OMat, first guess at the structure, which DFT may not use (12 atoms): 8 s on 4 vCPUs (AMD EPYC).", "The learned potential PET-OMat, screening and relaxations of candidate slabs, 3 runs (at most 128 atoms): from 45 s (1 face) to 6.9 min (14 faces) on 16 vCPUs (AMD EPYC), summing to 8.4 min.", "r²SCAN relaxation in a fixed cell, 6 runs (cell with vacuum): from 22 s (48 atoms, 4 k-points, 5 steps) to 1.9 min (48 atoms, 8 k-points, 8 steps) on 16 vCPUs, summing to 6.2 min.", "r²SCAN single point, 7 runs (cell with vacuum): from 11 s (48 atoms, 4 k-points) to 1.7 min (72 atoms, 10 k-points) on 16 vCPUs, summing to 4.3 min.", "r²SCAN single point, 5 runs: from 22 s (12 atoms, 48 k-points) to 42 s (48 atoms, 3 k-points, cell with vacuum) on 4 vCPUs (Intel Xeon), summing to 2.8 min.", "r²SCAN single point with band energies, 3 runs (cell with vacuum): from 2.9 min (60 atoms, 10 k-points, bands at 21 k-points) to 7.6 min (72 atoms, 10 k-points, bands at 21 k-points) on 16 vCPUs (Intel Xeon), summing to 14 min.", "r²SCAN single point with band energies, 2 runs (12 atoms, bands at 1 k-point): 16 s (81 k-points) and 16 s (24 k-points) on 4 vCPUs (Intel Xeon).", "HSE06 single point with band energies (12 atoms, 81 k-points, bands at 2 k-points): 23 s on 16 vCPUs (AMD EPYC).", "HSE06 single point, 3 runs (cell with vacuum): from 72 s (36 atoms, 3 k-points) to 2.5 min (48 atoms, 3 k-points) on 16 vCPUs, summing to 5.0 min.", "Together these used 10 vCPU-hours.", "These runs were for 3 cuts of its faces together."]}}